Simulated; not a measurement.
{"material": "amorphous SiO₂/largely crystalline HfO₂ with an oxide layer of 50% Ga and 50% Zr", "family": "dipole layers between amorphous silica and largely crystalline hafnia", "design": {"dopant": "Zr", "codopant": "Ga", "share": 50}, "added_cations_1e14_per_cm2": {"Ga": 3.63, "Zr": 3.63}, "method": "Learned potentials made this structure. NEP89 quenched the two films, and PET-MAD relaxed them, and then, with every mass set to 25 u, melted the middle of the stack at 5000 K, held it at 3200 K for 4.5 ps, cooled it to 1400 K in 9 ps and then to 100 K, and relaxed it. r²SCAN at 500 eV (PAW, Γ point, dipole correction) then relaxed it for up to 12 steps, towards 0.12 eV/Å. Atoms tagged 0 stayed where the potentials put them, and those tagged 2 moved as one body. The undoped stacks' and crystalline oxides' values were calculated beforehand in the DFT code, with the same PAW files. A threshold shift is the vacuum step of a blank, which is the same stack with a layer of HfO₂, less this stack's.", "check_against_measurements": "This method missed its check: for six elements, differences between mean shifts were 0.32 V off, where 0.25 was allowed and predicting no change gives 0.44. That supports a large change's direction, and not its size. The other quantities are unchecked. No measured shift was compared for Ga. No measured shift was compared for Zr.", "limits": "There is no silicon channel, gate metal or fixed charge, and the layer was put at the interface by hand. The potentials have no explicit long-range electrostatics. PET-MAD's energies favour large dipoles more than r²SCAN's do, so it probably exaggerates differences between layers. The slab's free faces can set its gap. The melt's height is fixed by an assumed volume for each oxide, which the added thickness mostly repeats.", "note": "This is one small glass. Its step scatters from glass to glass by 0.6 to 1.2 V, depending on the layer, so only the mean of many is a prediction. A state's shares are as the DFT code divides it among the atoms, and another division would give other shares.", "zero_of_the_shifts": "The blank only adds HfO₂ to HfO₂, which should shift nothing, yet its vacuum step lies 0.26 ± 0.05 V from that of the stack with no layer, for an unknown cause. So the zero of these shifts is unsure by about that much, and those from the blank were mostly more negative than the measured ones.", "threshold_shift_of_all_cells_V": {"mean": 0.006, "standard_error": 0.062, "cells": 125, "mean_from_the_stack_with_no_layer": 0.278}, "r2SCAN": {"vacuum_step_hafnia_less_silica_eV": -1.608, "slab_gap_eV": 4.352, "highest_filled_state_shares": {"Si": 0.0, "O": 0.95, "Hf": 0.02, "Zr": 0.01, "Ga": 0.01}, "lowest_empty_state_shares": {"Si": 0.0, "O": 0.4, "Hf": 0.58, "Zr": 0.01, "Ga": 0.0}, "threshold_shift_V": 0.987, "largest_force_left_eV_per_angstrom": 0.288, "dopants": {"Ga": {"effective_coordination_number": 4.37, "oxygen_bond_angstrom": 1.901, "share_of_its_oxygens_on_Si": 0.5, "share_of_its_oxygens_on_Hf": 0.43}, "Zr": {"effective_coordination_number": 5.07, "oxygen_bond_angstrom": 2.084, "share_of_its_oxygens_on_Si": 0.53, "share_of_its_oxygens_on_Hf": 0.42}}, "Si_O_Si_bridges": 40, "oxygens_on_one_Si": 16, "O_O_bonds": 0}, "structure_from_the_learned_potentials": {"cell_angstrom": [10.5, 10.5, 29.0], "elements": "Si O O Si Si O O O O Si O O O Si O Si O Si O O O O Si O Si Si Si Si O O Si O O O Si Si Si Si O O O O Si O O O Si O O O O O O O O Si O O O O O O O O O Si O Si O Si O Si O O O Hf O O Hf O Hf Hf Hf O O Hf Hf O Hf O O O Hf O Hf O O O O O Hf Hf O O Hf O Hf O O O O O O Hf Hf O O Hf O O O O O Hf O Hf O O O Hf O Hf O O O Hf Hf O O Hf O O O O O Zr O O O Zr O O O Ga Ga O O Ga O Zr O O O Zr Ga O", "tags": "0111101011101010110111000111001100110100100001010011111111011110001000012122112121212112222112111121222122111121111221221211222222122112121121211111111111111111111111", "positions_angstrom": [[6.169, 8.598, 8.442], [6.442, 2.962, 13.507], [9.733, 3.241, 9.5], [9.693, 10.043, 10.907], [6.074, 9.159, 13.659], [3.147, 6.063, 6.682], [2.911, 5.257, 10.798], [7.966, 6.501, 5.939], [5.411, 8.054, 9.76], [5.813, 1.742, 14.36], [1.306, 5.501, 16.353], [3.481, 0.656, 8.102], [5.413, 5.998, 11.417], [1.668, 5.991, 7.372], [2.249, 9.588, 13.087], [1.436, 3.488, 6.073], [0.044, 8.002, 13.244], [1.765, 0.484, 12.407], [7.749, 8.847, 8.633], [9.286, 3.006, 13.925], [5.025, 1.188, 10.12], [1.905, 7.504, 11.443], [9.06, 3.06, 6.419], [9.16, 4.525, 7.063], [2.323, 1.757, 8.29], [9.938, 4.128, 10.824], [4.2, 4.948, 11.693], [1.704, 6.256, 10.419], [2.502, 4.258, 5.06], [5.231, 5.897, 5.282], [8.678, 7.766, 9.406], [8.525, 4.464, 11.552], [0.892, 1.212, 8.811], [1.892, 6.64, 8.852], [6.18, 7.385, 11.017], [0.355, 2.906, 13.377], [6.396, 6.218, 6.426], [1.645, 8.076, 12.947], [6.425, 4.864, 7.363], [9.197, 1.808, 7.452], [4.229, 2.182, 14.817], [5.918, 7.503, 7.282], [6.14, 3.351, 6.786], [2.119, 2.193, 6.737], [5.834, 2.175, 7.856], [2.926, 2.71, 9.475], [3.899, 4.96, 5.71], [0.688, 0.036, 11.307], [10.445, 3.09, 5.478], [4.702, 3.563, 6.037], [0.488, 3.95, 18.37], [2.998, 1.318, 11.779], [0.271, 5.506, 10.586], [0.311, 3.164, 11.788], [6.15, 8.494, 12.181], [3.864, 2.158, 10.704], [4.602, 3.423, 11.372], [9.096, 0.665, 9.882], [7.493, 2.953, 5.904], [9.941, 3.654, 16.271], [7.706, 7.053, 10.53], [9.856, 8.607, 10.118], [10.08, 8.546, 15.6], [9.209, 6.753, 8.27], [0.376, 6.528, 6.452], [5.028, 0.92, 8.52], [8.74, 9.907, 12.179], [9.854, 1.72, 8.935], [5.696, 10.062, 8.02], [9.309, 6.097, 6.822], [1.32, 4.409, 7.433], [0.965, 3.986, 16.791], [7.438, 10.062, 22.122], [7.092, 5.583, 18.728], [2.184, 2.326, 23.888], [5.688, 3.698, 22.412], [6.728, 1.625, 15.697], [3.835, 8.462, 18.266], [3.94, 6.281, 23.515], [1.922, 6.341, 19.571], [2.188, 3.696, 22.415], [8.972, 10.029, 18.724], [9.187, 8.948, 22.415], [4.313, 0.178, 17.128], [5.691, 5.136, 23.939], [7.601, 2.28, 19.79], [0.457, 7.558, 19.816], [7.436, 7.536, 21.931], [0.44, 6.283, 23.515], [0.435, 7.535, 21.931], [9.188, 7.577, 23.888], [7.448, 8.588, 18.182], [3.682, 7.194, 19.817], [5.69, 10.386, 23.938], [0.489, 2.52, 19.82], [7.084, 0.496, 18.971], [6.385, 5.958, 14.014], [9.39, 6.318, 19.428], [2.185, 7.576, 23.89], [2.181, 8.851, 20.288], [2.187, 8.947, 22.416], [7.44, 6.283, 23.514], [3.933, 7.535, 21.932], [4.333, 0.4, 19.641], [0.438, 1.033, 23.513], [0.438, 10.06, 22.125], [2.403, 9.97, 18.369], [4.535, 5.674, 18.969], [4.827, 8.465, 14.393], [0.401, 9.098, 18.412], [0.434, 2.284, 21.929], [4.047, 4.869, 15.857], [1.958, 1.334, 19.008], [8.867, 4.811, 17.972], [7.533, 7.28, 19.744], [9.188, 10.386, 23.938], [3.931, 2.284, 21.929], [7.509, 6.673, 15.628], [0.44, 4.812, 22.125], [2.189, 10.385, 23.939], [2.126, 2.927, 16.311], [5.685, 2.328, 23.884], [1.343, 4.016, 14.027], [5.422, 4.864, 17.438], [2.191, 5.135, 23.94], [3.938, 1.034, 23.513], [9.185, 2.328, 23.884], [3.938, 4.811, 22.125], [5.686, 7.577, 23.886], [9.188, 3.698, 22.413], [5.756, 3.134, 20.239], [7.439, 1.034, 23.511], [3.937, 10.06, 22.125], [9.157, 3.598, 20.26], [1.874, 10.459, 16.492], [5.687, 8.948, 22.414], [3.904, 2.344, 19.763], [7.434, 2.287, 21.928], [4.455, 2.965, 17.856], [5.512, 9.746, 18.502], [9.189, 5.136, 23.938], [9.074, 8.707, 20.318], [7.439, 4.813, 22.123], [9.462, 0.435, 14.759], [7.286, 4.717, 16.305], [0.18, 6.663, 15.13], [5.702, 8.379, 20.172], [7.46, 8.659, 14.47], [9.221, 6.403, 16.731], [8.66, 2.048, 15.909], [9.564, 0.712, 17.206], [2.232, 7.131, 14.17], [1.098, 1.453, 13.542], [0.185, 10.236, 16.012], [3.636, 1.776, 16.6], [8.045, 2.892, 17.94], [3.873, 4.994, 13.292], [3.078, 3.796, 14.65], [5.864, 0.28, 13.629], [4.458, 6.535, 14.678], [9.452, 1.069, 19.904], [2.259, 3.428, 20.373], [8.992, 5.923, 14.238], [7.773, 4.454, 13.349], [9.17, 9.29, 13.844], [5.626, 6.758, 16.426]]}, "structure_after_r2SCAN": {"cell_angstrom": [10.5, 10.5, 29.0], "elements": "Si O O Si Si O O O O Si O O O Si O Si O Si O O O O Si O Si Si Si Si O O Si O O O Si Si Si Si O O O O Si O O O Si O O O O O O O O Si O O O O O O O O O Si O Si O Si O Si O O O Hf O O Hf O Hf Hf Hf O O Hf Hf O Hf O O O Hf O Hf O O O O O Hf Hf O O Hf O Hf O O O O O O Hf Hf O O Hf O O O O O Hf O Hf O O O Hf O Hf O O O Hf Hf O O Hf O O O O O Zr O O O Zr O O O Ga Ga O O Ga O Zr O O O Zr Ga O", "tags": "0111101011101010110111000111001100110100100001010011111111011110001000012122112121212112222112111121222122111121111221221211222222122112121121211111111111111111111111", "positions_angstrom": [[6.169, 8.598, 8.442], [6.65, 2.832, 13.584], [9.763, 3.21, 9.57], [9.786, 10.04, 10.892], [6.343, 9.019, 13.761], [3.147, 6.063, 6.682], [2.987, 5.308, 10.896], [7.966, 6.501, 5.939], [5.477, 8.046, 9.803], [6.119, 1.597, 14.472], [1.665, 5.344, 16.467], [3.481, 0.656, 8.102], [5.462, 6.024, 11.516], [1.668, 5.991, 7.372], [2.426, 9.516, 13.056], [1.436, 3.488, 6.073], [0.2, 8.041, 13.465], [1.903, 0.397, 12.374], [7.749, 8.847, 8.633], [9.545, 2.829, 14.069], [5.069, 1.191, 10.108], [1.842, 7.507, 11.446], [9.06, 3.06, 6.419], [9.16, 4.525, 7.063], [2.323, 1.757, 8.29], [10.046, 4.068, 10.903], [4.283, 4.932, 11.764], [1.75, 6.242, 10.432], [2.502, 4.258, 5.06], [5.231, 5.897, 5.282], [8.689, 7.77, 9.398], [8.679, 4.396, 11.708], [0.892, 1.212, 8.811], [1.892, 6.64, 8.852], [6.262, 7.368, 11.054], [0.585, 2.804, 13.438], [6.396, 6.218, 6.426], [1.778, 8.018, 12.988], [6.425, 4.864, 7.363], [9.197, 1.808, 7.452], [4.537, 1.979, 14.95], [5.918, 7.503, 7.282], [6.14, 3.351, 6.786], [2.119, 2.193, 6.737], [5.834, 2.175, 7.856], [2.948, 2.711, 9.47], [3.899, 4.96, 5.71], [0.806, -0.03, 11.279], [10.445, 3.09, 5.478], [4.702, 3.563, 6.037], [0.865, 3.76, 18.478], [3.092, 1.286, 11.755], [0.349, 5.442, 10.597], [0.47, 3.136, 11.86], [6.345, 8.443, 12.243], [3.916, 2.17, 10.686], [4.667, 3.43, 11.335], [9.141, 0.641, 9.886], [7.493, 2.953, 5.904], [10.279, 3.533, 16.383], [7.758, 7.009, 10.514], [9.872, 8.598, 10.118], [11.012, 8.295, 16.054], [9.209, 6.753, 8.27], [0.376, 6.528, 6.452], [5.028, 0.92, 8.52], [8.879, 9.973, 12.207], [9.854, 1.72, 8.935], [5.696, 10.062, 8.02], [9.309, 6.097, 6.822], [1.32, 4.409, 7.433], [1.318, 3.828, 16.894], [7.858, 9.815, 22.272], [7.472, 5.407, 18.821], [2.604, 2.079, 24.038], [6.108, 3.451, 22.562], [7.154, 1.494, 15.733], [4.23, 8.281, 18.415], [4.36, 6.034, 23.665], [2.338, 6.154, 19.719], [2.608, 3.449, 22.565], [9.395, 9.861, 18.885], [9.607, 8.701, 22.565], [4.982, 0.0, 17.161], [6.11, 4.889, 24.088], [8.002, 2.093, 19.925], [0.864, 7.345, 19.967], [7.856, 7.289, 22.081], [0.86, 6.036, 23.665], [0.855, 7.288, 22.08], [9.608, 7.33, 24.038], [7.863, 8.409, 18.299], [4.118, 6.974, 19.942], [6.109, 10.139, 24.088], [0.89, 2.372, 19.973], [7.491, 0.299, 19.151], [6.632, 5.818, 14.109], [9.802, 6.127, 19.524], [2.605, 7.329, 24.04], [2.615, 8.625, 20.468], [2.607, 8.7, 22.566], [7.859, 6.036, 23.664], [4.352, 7.288, 22.082], [4.64, 0.169, 19.702], [0.858, 0.786, 23.663], [0.858, 9.814, 22.274], [2.821, 9.776, 18.667], [4.915, 5.438, 19.077], [5.141, 8.29, 14.53], [0.848, 8.981, 18.668], [0.854, 2.037, 22.078], [4.385, 4.668, 15.928], [2.322, 1.144, 19.234], [9.241, 4.663, 18.078], [7.926, 7.095, 19.858], [9.608, 10.139, 24.088], [4.351, 2.037, 22.079], [7.806, 6.502, 15.744], [0.859, 4.565, 22.275], [2.608, 10.138, 24.089], [2.445, 2.766, 16.388], [6.105, 2.081, 24.034], [1.631, 3.834, 14.11], [5.74, 4.64, 17.503], [2.61, 4.888, 24.09], [4.358, 0.787, 23.663], [9.605, 2.081, 24.034], [4.358, 4.564, 22.275], [6.105, 7.33, 24.036], [9.608, 3.451, 22.562], [6.151, 2.908, 20.371], [7.858, 0.787, 23.661], [4.357, 9.813, 22.275], [9.554, 3.406, 20.416], [2.41, 10.487, 16.743], [6.107, 8.701, 22.564], [4.286, 2.147, 19.872], [7.853, 2.04, 22.078], [4.725, 2.72, 17.948], [5.939, 9.55, 18.565], [9.609, 4.889, 24.088], [9.473, 8.5, 20.457], [7.859, 4.566, 22.272], [9.887, 0.152, 14.962], [7.595, 4.529, 16.351], [0.538, 6.544, 15.28], [6.116, 8.139, 20.308], [7.776, 8.531, 14.523], [9.494, 6.28, 16.848], [9.051, 1.874, 16.073], [10.027, 0.537, 17.35], [2.432, 7.012, 14.107], [1.26, 1.322, 13.543], [0.716, 10.071, 16.18], [3.863, 1.417, 16.682], [8.425, 2.719, 18.057], [4.069, 4.851, 13.383], [3.366, 3.586, 14.77], [6.152, 0.133, 13.756], [4.744, 6.357, 14.762], [9.854, 0.896, 20.048], [2.668, 3.252, 20.518], [9.263, 5.806, 14.367], [8.012, 4.313, 13.53], [9.362, 9.314, 13.801], [5.918, 6.556, 16.541]]}, "run_times": ["melt and quench of 2 cells with the learned potential PET-MAD, 64 runs (166 atoms): 2,154 to 4,766 s each on 4 vCPUs (AMD EPYC, Intel Xeon).", "r²SCAN relaxation, 128 runs (166 atoms): 99 to 749 s each on 16 vCPUs (AMD EPYC, Intel Xeon).", "HSE06 single point, 4 runs (166 atoms): 464 to 892 s each on 16 vCPUs (AMD EPYC, Intel Xeon)."]}